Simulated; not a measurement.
{"formula": "Mn3Fe2Ge3", "space_group": "P6_3/mcm", "property": "electric field gradients and quadrupole couplings", "method": {"name": "r²SCAN", "program": "dft", "known_error": "In our tests on 74 crystals, none a known magnet or with a U, 83 quadrupole couplings lay typically 10% from the measured ones, but small ones can be far off, and in four salts with nearly degenerate d orbitals Fe's Mössbauer splittings were mostly 1.6 to 3 times too large."}, "notes": ["The gradients are for atoms at rest. Vzz is the tensor's principal value of largest size. A coupling is the size of eQVzz/h, for the isotope's tabulated quadrupole moment Q (Stone, IAEA, INDC(NDS)-0833, 2021).", "The gradients are those of the magnetic state, whose order, uneven filling of the orbitals or slight distortion can give a site a gradient or an asymmetry that the structure's symmetry forbids. Where it makes a site's atoms differ, the largest is given. An NQR line leaves out the hyperfine field of that order, which would split it.", "The remaining notes are on the crystal's structure and ground state.", "r²SCAN puts the magnetic metals Cr, Fe and Co too low in energy beside many of their compounds, so one that has been made can seem unstable, most of all where that element is among its competing phases.", "r²SCAN can give a metal moments that are too large, or that the real one lacks, and can choose the wrong order.", "r²SCAN's large moments on Mn made several metals' volumes over 5% too large in our tests."], "caution": "Some of these results are doubtful; see the notes after them.", "structure": {"cell": {"a": 7.183, "c": 4.895}, "sites": [["Mn", "6g", 0.2432, 0, 0.25], ["Fe", "4d", "1/3", "2/3", 0], ["Ge", "6g", 0.6061, 0, 0.25]], "relaxed_in": "r²SCAN", "starting_structure": "a calculated one from the Alexandria database"}, "values": {"sites": {"Mn": {"Vzz_1e21_V_per_m2": -1.44, "asymmetry": 0.16, "Vzz_axis": "at right angles to c (towards a neighbouring Ge)", "isotope": "55Mn", "quadrupole_coupling_size_MHz": 11.5, "highest_NQR_line_MHz": 3.43}, "Fe": {"Vzz_1e21_V_per_m2": -3.22, "asymmetry": 0.0}, "Ge": {"Vzz_1e21_V_per_m2": 7.85, "asymmetry": 0.2, "isotope": "73Ge", "quadrupole_coupling_size_MHz": 37.2, "highest_NQR_line_MHz": 6.18}}}, "ground_state": {"method": "r²SCAN", "program": "dft", "energy_above_hull_meV_per_atom": 15, "magnetic_order": "ferromagnetic"}, "notes_on_the_results": {"notes": ["By Löwdin's projections, Mn's d orbitals hold 5.73 electrons, and dxy + dx²−y² − (dxz + dyz)/2 − dz² is −0.04, with z along the axis of Vzz. These counts move charge from anions to cations, so they compare only between sites with like neighbours, and to about 0.03 electron. A positive imbalance makes Vzz more positive, but uneven p orbitals, which aren't counted, often outweigh it.", "At Fe and Ge, a coarser mesh of k-points may change the gradient by up to a quarter, or by 0.04 × 10²¹ V/m² where it is small."]}, "run_times": {"this_property": ["r²SCAN single point with electric field gradients, 2 runs (16 atoms, spin-polarised): 34 s (490 k-points) and 52 s (1,053 k-points) on 16 vCPUs (AMD EPYC).", "r²SCAN single point (16 atoms, 490 k-points, spin-polarised): 54 s on 16 vCPUs (AMD EPYC).", "Together these used 37 vCPU-minutes."]}}